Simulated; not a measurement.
{"formula": "SrIn2NpCl8", "space_group": "P2/m", "property": "electric field gradients and quadrupole couplings", "method": {"name": "r²SCAN+rVV10", "program": "dft", "known_error": "In our tests on 74 crystals, none a known magnet or with a U, 83 quadrupole couplings lay typically 10% from the measured ones, but small ones can be far off, and in four salts with nearly degenerate d orbitals Fe's Mössbauer splittings were mostly 1.6 to 3 times too large."}, "notes": ["The gradients are for atoms at rest. Vzz is the tensor's principal value of largest size. A coupling is the size of eQVzz/h, for the isotope's tabulated quadrupole moment Q (Stone, IAEA, INDC(NDS)-0833, 2021). A site's number counts its element's sites in the structure's order.", "Spin–orbit coupling is left out, which can move the gradients at and beside In and Np. In our tests it moved some heavy elements' by next to nothing, and Bi's in Bi₂Se₃ by over half.", "The gradients are those of the magnetic state, whose order, uneven filling of the orbitals or slight distortion can give a site a gradient or an asymmetry that the structure's symmetry forbids. Where it makes a site's atoms differ, the largest is given. An NQR line leaves out the hyperfine field of that order, which would split it.", "The remaining notes are on the crystal's structure and ground state.", "A partly filled 5f shell has several states in r²SCAN, and a calculation can end in one that is up to 0.1 eV per atom above the lowest, with another gap and another ranking of the magnetic orders. In our tests, r²SCAN's volumes for metals with moments on uranium, plutonium or americium ran from 6% too small to 15% too large.", "The ground state's moments on neptunium are the spins alone, without the orbital moments that spin–orbit coupling brings. The real moments on neptunium, and their order, may be quite different, and in many such metals they vanish.", "Without a U, r²SCAN+rVV10 can turn an insulating oxide or halide with moments into a metal.", "r²SCAN+rVV10 can give a metal moments that are too large, or that the real one lacks, and can choose the wrong order."], "caution": "Some of these results are doubtful; see the notes after them.", "structure": {"cell": {"a": 4.829, "b": 9.717, "c": 6.978, "beta": 89.99}, "sites": [["Sr", "1a", 0, 0, 0], ["In", "2l", 0.5, 0.2444, 0.5], ["Np", "1b", 0, 0.5, 0], ["Cl", "2m", 0.501, 0, 0.2496], ["Cl", "2n", 0.4966, 0.5, 0.2288], ["Cl", "4o", -0.0021, 0.2637, 0.7634]], "relaxed_in": "r²SCAN+rVV10", "starting_structure": "a calculated one from the Alexandria database"}, "values": {"sites": {"Sr": {"Vzz_1e21_V_per_m2": -1.77, "asymmetry": 0.47, "isotope": "87Sr", "quadrupole_coupling_size_MHz": 13.1, "highest_NQR_line_MHz": 2.14}, "In": {"Vzz_1e21_V_per_m2": 1.13, "asymmetry": 0.2, "isotope": "115In", "quadrupole_coupling_size_MHz": 21.1, "highest_NQR_line_MHz": 3.5}, "Np": {"Vzz_1e21_V_per_m2": null}, "Cl1": {"Vzz_1e21_V_per_m2": 2.01, "asymmetry": 0.46, "Vzz_axis": "along b", "isotope": "35Cl", "quadrupole_coupling_size_MHz": 3.97, "highest_NQR_line_MHz": 2.05}, "Cl2": {"Vzz_1e21_V_per_m2": -2.96, "asymmetry": 0.75, "Vzz_axis": "along b", "isotope": "35Cl", "quadrupole_coupling_size_MHz": 5.84, "highest_NQR_line_MHz": 3.18}, "Cl3": {"Vzz_1e21_V_per_m2": 2.87, "asymmetry": 0.39, "Vzz_axis": "towards a neighbouring Np", "isotope": "35Cl", "quadrupole_coupling_size_MHz": 5.66, "highest_NQR_line_MHz": 2.9}}}, "ground_state": {"method": "r²SCAN+rVV10", "program": "dft", "energy_above_hull_meV_per_atom": 122, "magnetic_order": "ferromagnetic", "kind_of_order_is_decided_in_this_method": false}, "notes_on_the_results": {"notes": ["In 10²¹ V/m², Vzz comes out as −10.4 (asymmetry 0.89) at Np. That isn't given as a value, since the f shell may be partly filled, and this calculation can't be relied on for which of its orbitals are filled.", "By Löwdin's projections, Cl1's p orbital along the axis of Vzz holds 1.78 electrons, and the two across it 1.83 each on average; Cl2's p orbital along the axis of Vzz holds 1.82 electrons, and the two across it 1.78 each on average; Cl3's p orbital along the axis of Vzz holds 1.76 electrons, and the two across it 1.82 each on average. These counts move charge from anions to cations, so they compare only between sites with like neighbours, and to about 0.03 electron. In our tests an imbalance of under 0.2 electron followed the gradient poorly.", "At Sr and In, a coarser mesh of k-points may change the gradient by up to a quarter, or by 0.04 × 10²¹ V/m² where it is small.", "Where the asymmetry is near 1, Vzz's sign and axis say little.", "The remaining notes are on the crystal's structure and ground state.", "The crystal's relaxation moved far from the starting structure.", "The crystal's structure is within 0.1 Å of space group Pmmm.", "The crystal's strongest bonds, judged by their lengths, formed layers before its relaxation, and now form a three-dimensional network.", "The magnetic order is undecided, since the lowest states are too close to rank with confidence.", "The magnetic order is in doubt, since the runs that ranked the orders may have filled the orbitals differently.", "The ground state's Fermi level lies about 0.3 eV below a gap of about 1.2 eV, with 1 hole between them for every 12 atoms. DFT can miss strong correlation in the 5f bands of neptunium, so the real states at the Fermi level may be quite different."]}, "run_times": {"this_property": ["r²SCAN+rVV10 single point with electric field gradients, 2 runs (12 atoms, spin-polarised): 62 s (280 k-points) and 3.4 min (560 k-points) on 16 vCPUs.", "r²SCAN+rVV10 single point (12 atoms, 280 k-points, spin-polarised): 70 s on 16 vCPUs (AMD EPYC).", "Together these used 90 vCPU-minutes."]}}